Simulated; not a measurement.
{"formula": "AgCoTeO6", "space_group": "Cc", "property": "refractive index and optical absorption", "method": {"name": "r²SCAN+U by independent particles, moved to HSE06's gap, without excitons, local fields, phonons or spin–orbit coupling", "program": "dft", "known_error": "We have no test on magnets, and in our tests on 54 other crystals with direct gaps over 1.2 eV, it missed the refractive index measured below the gap by 3% on average."}, "notes": ["HSE06 can hold up moments and open a false gap in a compound that is really a metal, as many with one d electron or a mixed valence are.", "The onsets share the error of HSE06's gap. In our tests on 44 magnetic insulators of 3d metals, HSE06 missed the measured gap, mostly an edge of absorption, by 0.7 eV on average, and was usually too wide.", "Coordinates of k are in the reciprocal axes of the conventional cell.", "The remaining notes are on the crystal's structure and ground state.", "r²SCAN+U can choose the wrong magnetic order, or give one to a crystal that really has none.", "With a U, an order of the d orbitals can distort a crystal far more than it really does."], "caution": "Some of these results are doubtful; see the notes after them.", "structure": {"cell": {"a": 4.976, "b": 8.765, "c": 9.585, "beta": 93.01}, "sites": [["Ag", "4a", 0, 0.0004, 0], ["Co", "4a", 0.0009, 0.3586, 0.2502], ["Te", "4a", 0.0005, 0.3043, 0.7495], ["O", "4a", 0.1445, 0.4757, 0.8567], ["O", "4a", 0.1844, 0.2194, 0.3566], ["O", "4a", 0.199, 0.1578, 0.8647], ["O", "4a", 0.3015, 0.3449, 0.1366], ["O", "4a", 0.3134, 0.2771, 0.641], ["O", "4a", 0.3555, 0.025, 0.142]], "relaxed_in": "r²SCAN+U (U = 2.3 eV on Co)", "starting_structure": "a calculated one from the Alexandria database"}, "values": {"refractive_index_at_long_wavelengths": 2.83, "electronic_permittivity": 8.0, "refractive_index_at_589_nm": 3.43, "refractive_index_at_589_nm_by_polarisation": {"at 45° from a": 4.06, "at 42° from c": 3.49, "along b": 3.08}, "birefringence_at_long_wavelengths": 0.431, "birefringence_at_589_nm": 0.972, "abbe_number": null, "onset_of_direct_absorption_at_1_per_μm_eV": 1.74, "onset_above_band_gap_eV": 0.06, "onset_of_direct_absorption_at_10_per_μm_eV": 1.84, "direct_absorption_at_589_nm_per_μm": 47, "efficiency_of_an_ideal_solar_cell_0.5_μm_thick_by_direct_absorption_percent": 26.9}, "ground_state": {"method": "r²SCAN+U", "program": "dft", "energy_above_hull_meV_per_atom": 58, "magnetic_order": "antiferromagnetic"}, "notes_on_the_results": {"notes": ["Every transition is moved up by 1.24 eV, which makes the least direct gap 1.74 eV, as in HSE06. The band gap in HSE06 is 1.68 eV, and without phonons nothing is absorbed between the two.", "The transition across r²SCAN+U's least direct gap, at a point near k = (0.24, 0.67, −0.24), is weak: its Kane energy 2|p|²/m is 0.06 eV, as a mean over polarisations. No transition at that point up to 3.0 eV higher has a mean Kane energy of 1 eV. But absorption is strong just above that gap, so the transition across the least direct gap doesn't describe the edge.", "The polarisations' onsets lie close together: their spread, from where one reaches 1 per μm to where all do, is 0.08 eV.", "Up to 9 eV, the mean ε₂, smoothed, has peaks of 11 at 2.1 eV and 7.1 at 3.7 eV.", "Light of 589 nm lies above the direct gap, so the index there is the real part of a complex one, which we haven't tested and which can change fast with the wavelength. The mean index doesn't rise from 656 nm to 486, where it is 4.14 and 2.55, so it has no Abbe number.", "Sunlight (AM1.5G) offers 23.0 mA/cm² above the band gap of 1.68 eV, of which a film 500 nm thick on a mirror, with no reflection at its front, absorbs 21.2 by direct transitions. With only the radiative loss of a perfect absorber with that gap, a film's efficiency would be 26.9%. That is as uncertain as the absorption near the edge.", "The shift exceeds the gap that it corrects, so the strength of the absorption near the edge is uncertain. Where that absorption is strong, the index is uncertain too, even at long wavelengths. In a magnet one shift for all transitions is crude, and those within an ion's own shell, which colour many such crystals, are missing. If p, d or f levels of Te form a band edge, spin–orbit coupling mixes them, which can brighten a weak or forbidden transition, though not one that parity forbids.", "The remaining notes are on the crystal's structure and ground state.", "The crystal's structure is within 0.1 Å of space group C2/c.", "The crystal's relaxation began in space group P-31c with 18 atoms in the primitive cell, and didn't keep that symmetry.", "Against the structure on which the magnetic orders were first compared, the lowest one's relaxation strains the crystal by up to 2.9% and shifts atoms by up to 0.34 Å.", "The crystal has moments on Ag, which has no U, and in our tests on such compounds the gap in r²SCAN+U was typically a third of HSE06's."]}, "run_times": {"this_property": ["HSE06 single point with band energies (18 atoms, 45 k-points, bands at 10 k-points, spin-polarised): 2.4 min on 16 vCPUs (AMD EPYC).", "r²SCAN+U single point with independent-particle optics, 2 runs (18 atoms, 180 k-points, spin-polarised): 2.4 min (1 k-point for the optics, 33 empty bands) and 25 min (59 empty bands) on 16 vCPUs (AMD EPYC).", "Together these used 8.1 vCPU-hours."]}}